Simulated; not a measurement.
{"formula": "PaCuGe", "space_group": "P-6m2", "property": "optical response and colour of a metal", "method": {"name": "r²SCAN", "program": "dft", "known_error": "In our tests on 21 metals, its reflectance near 633 nm missed the measured one by 4 percentage points in the median, but by 19 to 28 in copper, TiN and AuAl₂, and in an earlier test by 38 in VN."}, "notes": ["The spectrum is that of independent particles, without local fields or spin–orbit coupling. The free electrons' damping isn't calculated, but taken as 0.1 eV. The transitions between bands are smeared by 0.1 eV, and their lifetimes, which would smooth peaks and dips, are left out.", "A reflectance is a flat surface's at normal incidence, and the colour is that of its mirror reflection in daylight. They and ε are means over polarisations. The film is free-standing and has that mean ε, and the sunlight is AM1.5G. The sphere is far smaller than the wavelength, and a value for a range is a mean over photon energy. The dip is the lowest clear local minimum from 390 to 750 nm, and its place is only rough.", "r²SCAN puts the filled d bands of Cu too high, so any transitions from them begin too low, in a true metal by some tenths of an eV. Correlation, which makes the electrons of a narrow f band heavier, is left out, so the real plasma energies are probably lower. r²SCAN misplaces the f levels of Pa, so the transitions from or to them are unreliable.", "The lowest plasmon is taken as the first energy at which ε₁ rises through zero with an ε₂ under 2, or under 5 if that zero is sharp. The strongest peak of energy loss can lie far higher. Over 8 eV ε₁ often grazes zero, so the plasmon can be many eV wide, and another zero could have counted. Its energy hasn't been tested against measurement.", "The remaining notes are on the crystal's structure and ground state.", "Few compounds of Pa have been made, so a missing competing phase is likelier than usual.", "DFT can miss strong correlation in the 5f bands of protactinium, so the real states at the Fermi level may be quite different."], "caution": "The crystal's structure or ground state is in some doubt; see the notes after the results.", "structure": {"cell": {"a": 4.082, "c": 3.936}, "sites": [["Pa", "1a", 0, 0, 0], ["Cu", "1d", "1/3", "2/3", 0.5], ["Ge", "1f", "2/3", "1/3", 0.5]], "relaxed_in": "r²SCAN", "starting_structure": "a calculated one, made by putting other elements into a structure from the Materials Project or the Crystallography Open Database and relaxing it with the learned potential PET-OMat"}, "values": {"unscreened_plasma_energy_of_free_electrons_eV": 1.01, "polarisation_of_plasmon_and_onset": "none, as they are those of the mean ε", "lowest_plasmon_eV": 15.84, "interband_onset_eV": null, "reflectance_percent": {"450 nm": 46, "550 nm": 48, "633 nm": 59, "650 nm": 58}, "permittivity_at_633_nm": {"ε1": -0.22, "ε2": 28}, "dip_in_reflectance": {"wavelength_nm": 740, "reflectance_percent": 50}, "interband_ε2": {"0.5 eV": 73, "0.75 eV": 31, "1 eV": 25, "1.25 eV": 24, "1.5 eV": 24, "2 eV": 25, "3 eV": 10, "5 eV": 13}, "plasmonic_quality_−ε1/ε2_at_633_nm": 0.01, "colour_CIELAB": {"L*": 76, "a*": 6, "b*": 5, "C*": 8}, "sunlight_absorbed_by_an_opaque_piece_percent": 48, "daylight_through_a_10_nm_film_percent": 26, "width_of_hyperbolic_range_eV": 0.0, "absorption_of_a_small_sphere_in_water_um2_per_um3": {"400 to 700 nm": 16, "700 to 1350 nm": 4.8}, "mean_interband_ε2_from_800_to_2500_nm": 30}, "ground_state": {"method": "r²SCAN", "program": "dft", "energy_above_hull_meV_per_atom": 7, "magnetic_order": "none"}, "notes_on_the_results": {"notes": ["The mean ε₁ first rises through zero at 0.68 eV, but with an ε₂ of 35 that is too damped to count as a plasmon. The lowest zero that is sharp, or has little loss, is the plasmon at 15.84 eV.", "Up to 8 eV, the mean ε₂ of the transitions between bands has a local peak of 14 at 5.1 eV. It is already over 1 at 0.3 eV, the lowest energy that is looked at, so no onset is given. A clear window, in which it stays under 1 just above the plasmon, is looked for only where the plasmon lies under 5 eV.", "At 633 nm, by axis, ε is 0.56 + 33i across c and −1.8 + 18i along c. Depending on the polarisation, it reflects 61% across c and 54% along c, a contrast of 7 points.", "Between 0.5 and 5 eV, a small sphere of it in water absorbs with its most prominent peak at 3.49 eV, where its cross-section for each volume is 29 μm² per μm³ and ε is 1.3 + 7.9i for the polarisation that absorbs most. The sphere's plasmon needs ε₁ near −3.5 and a small ε₂.", "From 5.12 eV to 5.82 eV, ε₁ is negative for one polarisation and positive for another, and that is the widest of several such stretches. But to count as hyperbolic it has to be larger in size than ε₂ in both, and no such range is 0.05 eV wide. Within that stretch it comes nearest at 5.24 eV, where ε is 1.6 + 13i across c and −1.7 + 14i along c.", "The remaining notes are on the crystal's structure and ground state.", "The crystal lies 7 meV per atom above another structure of this formula, one from OQMD in space group P6_3/mmc."]}, "run_times": {"this_property": ["r²SCAN single point with independent-particle optics (3 atoms, 11×11×11 k-mesh, 54 bands, k·p interpolation between the k-points): 39 s on 4 vCPUs (Intel Xeon)."]}}